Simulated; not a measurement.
{"formula": "SrFe2P4", "space_group": "I4/mmm", "property": "relaxed structure and formation energy", "method": {"name": "r²SCAN", "program": "dft", "known_error": "On magnetic metals in our tests, it missed measured formation enthalpies by 0.08 eV per atom and volumes by 2% on average. Its competing phases and elements may have used any of our builds. Put on one zero, their energies agreed within 0.13 meV per atom in nine of ten, but about one magnetic run in fifty ended in another state."}, "notes": ["A learned potential took the relaxation's first steps, and DFT finished it. No distortion of lower symmetry was looked for, except any that an order of spins or orbitals brings, so the crystal may be unstable against one.", "The hull is built from a list of measured and predicted phases of these elements, in the same method. Most of those were relaxed by a learned potential and then loosely by DFT, which in a few left the potential's cell as it was.", "In our tests the cohesive energies of 22 transition metals missed by 0.4 eV per atom on average, and a compound carries its elements' errors in proportion.", "The states at the Fermi level are averaged over about 0.1 eV.", "r²SCAN puts the magnetic metals Cr, Fe and Co too low in energy beside many of their compounds, so one that has been made can seem unstable, most of all where that element is among its competing phases. In our tests, the formation energies of CoSb, Co₂P, Zr₂Co, HfCo₂, FeGe, FeSi and Cr₃Si lay about 0.1 to 0.2 eV per atom above measured ones, but those of Pt's alloys with Cr or Fe (CrPt₃, FePt, FePt₃ and Fe₃Pt) lay about as far below."], "caution": "Some of these results are doubtful; see the notes after them.", "values": {"formation_energy_eV_per_atom": -0.579, "energy_above_hull_meV_per_atom": 98, "cohesive_energy_eV_per_atom": 4.1, "band_gap_eV": 0.0, "states_at_fermi_level_per_eV_per_atom": 0.43, "unenhanced_sommerfeld_coefficient_mJ_per_K2_per_mol_of_atoms": 1.01, "density_g_per_cm3": 4.61, "volume_Å3_per_atom": 16.65, "magnetic_order": "antiferromagnetic", "kind_of_order_is_decided_in_this_method": true, "net_moment_μB_per_formula_unit": 0.0, "dimensions_of_bonding": 3, "is_polar": false, "nearest_neighbours_Å": {"Fe–P": 2.15, "Sr–P": 3.12}, "neighbours": {"Sr": "16 P (8 at 3.12 and 8 at 3.71 Å) and 8 Fe at 3.57 Å", "Fe": "4 P at 2.15 Å and 2 Fe at 2.66 Å [FeP₄ tetrahedron, angles 103 to 113°]", "P": "2 Fe at 2.15 Å, 2 P at 2.30 Å and 4 Sr (2 at 3.12 and 2 at 3.71 Å)"}, "lowest_mixture_of_other_formulas": [{"formula": "FeP2", "space_group": "Pnnm", "share_of_atoms": 0.514, "formation_energy_eV_per_atom": -0.433, "structure_is_from": "the Materials Project"}, {"formula": "SrFe2P2", "space_group": "I4/mmm", "share_of_atoms": 0.286, "formation_energy_eV_per_atom": -0.789, "structure_is_from": "the Materials Project"}, {"formula": "Sr3P4", "space_group": "Fdd2", "share_of_atoms": 0.2, "formation_energy_eV_per_atom": -1.147, "structure_is_from": "the Materials Project"}], "energy_above_that_mixture_meV_per_atom": 98}, "structure": {"cell": {"a": 6.619, "c": 5.319}, "sites": [["Sr", "2a", 0, 0, 0], ["Fe", "4d", 0, 0.5, 0.25], ["P", "8j", 0.2545, 0.5, 0]], "relaxed_in": "r²SCAN", "before_relaxation": {"source": "a calculated one from the Alexandria database", "space_group": "I4/mmm", "cell": {"a": 6.639, "c": 5.362}, "sites": [["Sr", "2a", 0, 0, 0], ["Fe", "4d", 0, 0.5, 0.25], ["P", "8j", 0.2545, 0.5, 0]]}}, "notes_on_the_results": {"notes": ["Through its 16 P, Sr shares faces with 10 Sr and 8 Fe, edges with 4 Sr, and corners with 8 Fe. Through its 4 P, Fe shares faces with 4 Sr, edges with 2 Fe, and corners with 4 Sr.", "The formation energy is relative to fcc Sr (ferromagnetic in r²SCAN, unlike the real metal; the moments lower that metal by about 8 meV per Sr atom), ferromagnetic bcc Fe and black P (measured enthalpies usually start from red P or else from white P, which lies higher).", "Another structure of this formula, one built by analogy with a form of SrNi₂P₄, in space group Fddd, lies 17 meV per atom above the crystal.", "DFT often gives a metal weak moments that the real one lacks, so this one's may not be real.", "In its magnetic order, a distortion strains the crystal by up to 0.3% and shifts atoms by up to 0.02 Å, which is averaged out in the structure that is given."]}, "run_times": {"relaxation_and_ground_state": ["The learned potential PET-OMat, first guess at the structure, which DFT may not use (7 atoms): 9 s on 4 vCPUs (Intel Xeon).", "r²SCAN single point, 17 runs: from 7 s (7 atoms, 360 k-points, light settings) to 47 s (7 atoms, 360 k-points, spin-polarised, light settings) on 4 vCPUs (Intel Xeon), summing to 5.7 min.", "r²SCAN single point, 10 runs (spin-polarised): from 11 s (14 atoms, 180 k-points, light settings) to 31 s (14 atoms, 384 k-points) on 16 vCPUs (Intel Xeon), summing to 3.4 min.", "r²SCAN relaxation, 4 runs (spin-polarised): from 7 s (7 atoms, 7×7×7 k-mesh, 7 steps) to 30 s (14 atoms, 192 k-points, 6 steps) on 16 vCPUs, summing to 63 s.", "r²SCAN single point with band energies (14 atoms, 384 k-points, bands at 280 k-points, spin-polarised): 48 s on 16 vCPUs (Intel Xeon).", "Together these used 1.8 vCPU-hours."]}}